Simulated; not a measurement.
{"formula": "Sc3CSb", "space_group": "Pm-3m", "property": "orbital make-up of the electronic states", "method": {"name": "r²SCAN, with Löwdin's projections of the states", "program": "our DFT code", "known_error": "In our tests on 61 crystals, our DFT code and VASP agreed within 0.05 eV on a centre and 1 point on a share nine times in ten, but another choice of orbitals often changes a share by 10 to 60% of itself, and typically moves a centre by 0.1 eV, or by 0.3 for an early metal's d and 0.7 for a metal's p."}, "notes": ["Our DFT code projects the states on free atoms' orbitals, made orthogonal by Löwdin's method, and our own script averages over energy, so counts and shares are approximate.", "A shell's centre is the mean energy of the middle 80% of its filled states, over all its element's atoms, and its marks are the means around their 10% and 90% points. Its count includes its share of the bonds, so a formally empty shell has one too.", "Energies are from the Fermi level, and states are counted down to −17 eV. A shell may have gaps between its marks, so its centre is a mean and needn't be a level. Weight in a distant band can pull a mark far out, and the centre too.", "Densities of states are of both spins, and are converged to about 5%, except beside narrow peaks and in dips. Those at the Fermi level are averaged over about 0.1 eV, so beside a steep edge they take in its tail.", "The rest of the states lies in shells that aren't named, such as most elements' outer s, or in no orbital, as between the atoms. Most metals' empty p shells aren't projected on, so their neighbours' counts and shares take in part of that weight.", "The d shell of Sc is wide enough to take in part of the neighbours' states, so its weight in the filled states and at the Fermi level can be too high.", "These states are calculated without spin–orbit coupling, which would split Sb 5p."], "structure": {"cell": {"a": 4.513}, "sites": [["Sc", "3c", 0, 0.5, 0.5], ["C", "1b", 0.5, 0.5, 0.5], ["Sb", "1a", 0, 0, 0]], "relaxed_in": "r²SCAN", "starting_structure": "a calculated one, made by putting other elements into a structure from the Materials Project or the Crystallography Open Database and relaxing it with the learned potential PET-OMat"}, "values": {"filled_shells": {"Sc 3d": {"electrons_per_atom": 1.9, "centre_eV": -2.61, "lower_mark_eV": null, "upper_mark_eV": -0.2}, "C 2p": {"electrons_per_atom": 3.5, "centre_eV": -3.14, "lower_mark_eV": -4.8, "upper_mark_eV": -2.2}, "Sb 5s": {"electrons_per_atom": 1.5, "centre_eV": -10.58, "lower_mark_eV": -11.1, "upper_mark_eV": -9.8}, "Sb 5p": {"electrons_per_atom": 4.0, "centre_eV": -3.97, "lower_mark_eV": -5.2, "upper_mark_eV": -2.9}}, "states_at_the_fermi_level_per_eV_per_atom": 0.59, "mean_states_per_eV_per_atom_in_ranges_from_the_fermi_level": {"−1.5 to 0 eV": 0.27, "−0.3 to 0 eV": 0.57, "0 to 0.3 eV": 0.62, "0 to 1.5 eV": 1.03}, "shares_at_the_fermi_level_percent": {"Sc 3d": 86, "Sb 5p": 3, "C 2p": 3, "the rest": 7}, "states_at_the_fermi_level_per_eV_per_atom_of_its_element": {"Sc 3d": 0.85, "C 2p": 0.083, "Sb 5s": 0.014, "Sb 5p": 0.085}}, "ground_state": {"method": "r²SCAN", "program": "our DFT code", "energy_above_hull_meV_per_atom": 0, "magnetic_order": "none"}, "notes_on_the_results": {"notes": ["Part of Sc 3d lies far down, among the s bands, which pull its lower mark down to −7.3 eV, so that isn't given as a value.", "Within 1.5 eV of the Fermi level the density of states, per eV and atom and averaged over about 0.1 eV, is highest (2.21) at +0.95 eV. It stays above half of that from +0.58 to +1.13 eV. Within 1.5 eV of the Fermi level it is lowest (0.040) at −1.40 eV."]}, "run_times": {"this_property": ["Our DFT code, r²SCAN single point with density of states (5 atoms, 8×8×8 k-mesh, 15×15×15 k-mesh for the density of states): 14 s on 4 vCPUs (AMD EPYC)."]}}